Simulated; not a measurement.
{"formula": "Rb3CeU2Se6", "space_group": "C2/m", "property": "relaxed structure and formation energy", "method": {"name": "r²SCAN+rVV10", "program": "dft", "known_error": "On compounds of Pa to Cm in our tests, with or without rVV10, it missed over 50 measured formation enthalpies by 0.07 to 0.08 eV per atom and 147 volumes by 2.2% on average. Its competing phases and elements may have used any of our builds. Put on one zero, their energies agreed within 0.13 meV per atom in nine of ten, but about one magnetic run in fifty ended in another state."}, "notes": ["A learned potential took the relaxation's first steps, and DFT finished it. No distortion of lower symmetry was looked for, except any that an order of spins or orbitals brings, so the crystal may be unstable against one.", "The values with spin–orbit coupling rest on a further run, with no atom moved and the spins started along c. All the others leave it out. With Pa to Cm we haven't tested the coupling's effect on the formation energy against measurement, and it can differ much between functionals and between programs.", "The hull is built from a list of measured and predicted phases of these elements, in the same method. Most of those were relaxed by a learned potential and then loosely by DFT, which in a few left the potential's cell as it was.", "In our tests the cohesive energies of Th to Cm missed by up to 1 eV per atom.", "A label such as Rb1 counts that element's sites, in the structure's order.", "The formation energy is relative to bcc Rb, fcc Ce, α-U and trigonal Se.", "Our list of phases has no other structure of this formula, so none was compared.", "r²SCAN leaves the 4f electron of trivalent Ce at the Fermi level, which can make an insulator a metal. A partly filled 4f shell has several states in r²SCAN, and a calculation can end in one that is up to 0.1 eV per atom above the lowest.", "A partly filled 5f shell has several states in r²SCAN, and a calculation can end in one that is up to 0.1 eV per atom above the lowest, with another gap and another ranking of the magnetic orders.", "The moments on uranium are the spins alone, without the orbital moment, which opposes the spin and is usually as large or larger. The real moments on uranium, and their order, may be quite different, or they may vanish.", "Uranium has no stable isotope, so this crystal is radioactive.", "Its two gaps alone don't show whether spin–orbit coupling has inverted the bands.", "With spin–orbit coupling a gap in r²SCAN+rVV10 is usually too narrow, unless the bands are inverted, so it needn't be nearer the real one than the gap without.", "r²SCAN+rVV10 can choose the wrong magnetic order, or give one to a crystal that really has none.", "The moment on Ce is the spin alone, without the orbital moment, which opposes the spin and is usually larger."], "caution": "Some of these results are doubtful; see the notes after them.", "structure": {"cell": {"a": 7.539, "b": 13.058, "c": 8.293, "beta": 107.65}, "sites": [["Rb", "2a", 0, 0, 0], ["Rb", "4g", 0, 0.3345, 0], ["Ce", "2d", 0, 0.5, 0.5], ["U", "4h", 0, 0.167, 0.5], ["Se", "4i", 0.2311, 0, 0.7024], ["Se", "8j", 0.2358, 0.3319, 0.7031]], "relaxed_in": "r²SCAN+rVV10", "before_relaxation": {"source": "a calculated one from the Alexandria database", "space_group": "C2/m", "cell": {"a": 7.443, "b": 12.892, "c": 8.434, "beta": 107.11}, "sites": [["Rb", "2a", 0, 0, 0], ["Rb", "4g", 0, 0.3349, 0], ["Ce", "2d", 0, 0.5, 0.5], ["U", "4h", 0, 0.1669, 0.5], ["Se", "4i", 0.2255, 0, 0.6985], ["Se", "8j", 0.2367, 0.3297, 0.699]]}}, "values": {"formation_energy_eV_per_atom": -1.754, "energy_above_hull_meV_per_atom": 0, "cohesive_energy_eV_per_atom": 4.68, "band_gap_eV": 0.3, "gap_is_direct": true, "least_direct_gap_eV": 0.3, "density_g_per_cm3": 5.75, "volume_Å3_per_atom": 32.41, "magnetic_order": "ferromagnetic", "kind_of_order_is_decided_in_this_method": false, "net_moment_μB_per_formula_unit": 7.0, "formation_energy_with_spin_orbit_eV_per_atom": -1.735, "band_gap_with_spin_orbit_eV": 0.17, "dimensions_of_bonding": 3, "is_polar": false, "nearest_neighbours_Å": {"U–Se": 2.97, "Ce–Se": 3.0, "Rb–Se": 3.43}, "neighbours": {"Rb1": "6 Se (2 at 3.43 and 4 at 3.45 Å) [RbSe₆ octahedron, angles 78 to 102°]", "Rb2": "6 Se (2 at 3.43, 2 at 3.44 and 2 at 3.45 Å) [RbSe₆ octahedron, angles 78 to 102°]", "Ce": "6 Se at 3.00 Å [CeSe₆ octahedron, angles 86 to 94°]", "U": "6 Se at 2.97 Å [USe₆ octahedron, angles 86 to 94°]", "Se1": "2 U at 2.97 Å, 1 Ce at 3.00 Å and 3 Rb (1 at 3.43 and 2 at 3.44 Å)", "Se2": "2 U at 2.97 Å, 1 Ce at 3.00 Å and 3 Rb (1 at 3.43 and 2 at 3.45 Å)"}, "lowest_mixture_of_other_formulas": [{"formula": "RbUSe2", "space_group": "R-3m", "share_of_atoms": 0.667, "formation_energy_eV_per_atom": -1.616, "structure_is_from": "Alexandria"}, {"formula": "RbCeSe2", "space_group": "R-3m", "share_of_atoms": 0.333, "formation_energy_eV_per_atom": -2.017, "structure_is_from": "the Materials Project"}], "energy_above_that_mixture_meV_per_atom": -4}, "notes_on_the_results": {"notes": ["Through its 6 Se, Ce shares edges with 6 U. Through its 6 Se, U shares edges with 3 Ce and 3 U. That count leaves out Rb.", "The magnetic order is undecided, since an order that lay near or below parallel spins in rougher runs has no final run on this structure.", "The band gap is direct, at the zone-boundary point k = (0, 1, 0). Both edges of the gap belong to the majority spin. The conduction bands are as low at the zone-boundary point k = (0.5, 0.5, −0.5), to within 0.01 eV. r²SCAN puts the filled 5f levels of uranium too high and the empty ones too low, so the real gap may be much wider than r²SCAN's. Here k is in the reciprocal axes of the conventional cell."]}, "run_times": {"relaxation_and_ground_state": ["The learned potential PET-OMat, first guess at the structure, which DFT may not use (12 atoms): 11 s on 4 vCPUs (AMD EPYC).", "r²SCAN+rVV10 single point (12 atoms, 3×3×3 k-mesh, spin-polarised): 3.8 min on 4 vCPUs (Intel Xeon).", "r²SCAN+rVV10 single point, 17 runs (spin-polarised): from 56 s (12 atoms, 48 k-points, light settings) to 13 min (24 atoms, 30 k-points, light settings) on 16 vCPUs, summing to 79 min.", "r²SCAN+rVV10 relaxation, with its SCF unconverged, 6 runs (spin-polarised): from 3.6 min (12 atoms, 48 k-points) to 16 min (24 atoms, 72 k-points) on 16 vCPUs (Intel Xeon), summing to 59 min.", "r²SCAN+rVV10 relaxation, 5 runs (12 atoms, spin-polarised): from 4.2 min (100 k-points, 4 steps) to 20 min (48 k-points, 6 steps) on 16 vCPUs, summing to 55 min.", "r²SCAN+rVV10 relaxation, 4 runs (24 atoms, spin-polarised): from 24 min (32 k-points, 4 steps) to 47 min (72 k-points, 4 steps) on 32 vCPUs, summing to 2.1 h.", "r²SCAN+rVV10 single point (12 atoms, 48 k-points, light settings): 18 s on 4 vCPUs (Intel Xeon).", "r²SCAN+rVV10 single point, 10 runs (spin-polarised): from 35 s to 3.9 min (both of those: 24 atoms, 32 k-points, light settings) on 16 vCPUs, summing to 18 min.", "r²SCAN+rVV10 single point with band energies, 3 runs (12 atoms, spin-polarised): from 38 s (48 k-points, bands at 12 k-points) to 2.2 min (100 k-points, bands at 43 k-points) on 16 vCPUs (Intel Xeon), summing to 4.4 min.", "r²SCAN+rVV10+SOC single point with band energies, 2 runs (12 atoms, 48 k-points): 2.3 min (bands at 12 k-points) and 2.8 min (with a search for the band edges over many further k-points) on 16 vCPUs (Intel Xeon).", "Together these used 127 vCPU-hours."]}}